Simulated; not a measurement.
{"formula": "Zr3Pd2Zn", "space_group": "P4mm", "property": "optical response and colour of a metal", "method": {"name": "r²SCAN", "program": "dft", "known_error": "In our tests on 21 metals, its reflectance near 633 nm missed the measured one by 4 percentage points in the median, but by 19 to 28 in copper, TiN and AuAl₂, and in an earlier test by 38 in VN."}, "notes": ["The spectrum is that of independent particles, without local fields or spin–orbit coupling. The free electrons' damping isn't calculated, but taken as 0.1 eV. The transitions between bands are smeared by 0.1 eV, and their lifetimes, which would smooth peaks and dips, are left out.", "A reflectance is a flat surface's at normal incidence, and the colour is that of its mirror reflection in daylight. They and ε are means over polarisations. The film is free-standing and has that mean ε, and the sunlight is AM1.5G. The sphere is far smaller than the wavelength, and a value for a range is a mean over photon energy.", "These are the figures of the magnetic order that is given, and can change much with that order. The plasma energy and colour can be far off if the moments are false.", "The lowest plasmon is taken as the first energy at which ε₁ rises through zero with an ε₂ under 2, or under 5 if that zero is sharp. The strongest peak of energy loss can lie far higher. Over 8 eV ε₁ often grazes zero, so the plasmon can be many eV wide, and another zero could have counted. Its energy hasn't been tested against measurement."], "caution": "The crystal's structure or ground state is in some doubt; see the notes after the results.", "structure": {"cell": {"a": 3.303, "c": 10.188}, "sites": [["Zr", "1a", 0, 0, 0], ["Zr", "1a", 0, 0, 0.341], ["Zr", "1b", 0.5, 0.5, 0.5429], ["Pd", "1a", 0, 0, 0.7048], ["Pd", "1b", 0.5, 0.5, 0.1747], ["Zn", "1b", 0.5, 0.5, 0.8345]], "relaxed_in": "r²SCAN", "starting_structure": "a calculated one from the Open Quantum Materials Database"}, "values": {"unscreened_plasma_energy_of_free_electrons_eV": 3.09, "least_unscreened_plasma_energy_over_polarisations_eV": 2.43, "polarisation_of_plasmon_and_onset": "across c", "lowest_plasmon_eV": 11.94, "interband_onset_eV": null, "reflectance_percent": {"450 nm": 54, "550 nm": 54, "633 nm": 56, "650 nm": 57}, "permittivity_at_633_nm": {"ε1": -0.84, "ε2": 22}, "interband_ε2": {"0.5 eV": 88, "0.75 eV": 64, "1 eV": 44, "1.25 eV": 32, "1.5 eV": 24, "2 eV": 21, "3 eV": 13, "5 eV": 11}, "plasmonic_quality_−ε1/ε2_at_633_nm": 0.04, "colour_CIELAB": {"L*": 79, "a*": 1, "b*": 1, "C*": 1}, "sunlight_absorbed_by_an_opaque_piece_percent": 41, "daylight_through_a_10_nm_film_percent": 22, "width_of_hyperbolic_range_eV": 0.0, "absorption_of_a_small_sphere_in_water_um2_per_um3": {"400 to 700 nm": 15, "700 to 1350 nm": 5.0}, "mean_interband_ε2_from_800_to_2500_nm": 47}, "ground_state": {"method": "r²SCAN", "program": "dft", "energy_above_hull_meV_per_atom": 56, "magnetic_order": "ferromagnetic", "kind_of_order_is_decided_in_this_method": false}, "notes_on_the_results": {"notes": ["The free electrons' plasma energy is 3.09 eV (3.4 across c and 2.4 along c). The plasmon is given for light polarised across c, where the crystal conducts best. That polarisation's ε₁ first rises through zero at 1.43 eV, but with an ε₂ of 24 that is too damped to count as a plasmon. The lowest zero that is sharp, or has little loss, is the plasmon at 11.94 eV.", "Up to 8 eV, the mean ε₂ of the transitions between bands has a local peak of 13 at 4.5 eV. For light polarised across c, the ε₂ of the transitions between bands is already over 1 at 0.3 eV, the lowest energy that is looked at, so no onset is given. A clear window, in which it stays under 1 just above the plasmon, is looked for only where the plasmon lies under 5 eV.", "At 633 nm, by axis, ε is 0.62 + 24i across c and −3.8 + 19i along c.", "Between 0.5 and 5 eV, a small sphere of it in water absorbs with its most prominent peak at 3.60 eV, where its cross-section for each volume is 37 μm² per μm³ and ε is −1.3 + 9.8i for the polarisation that absorbs most. By 5 eV that cross-section has risen further, to 47. The sphere's plasmon needs ε₁ near −3.5 and a small ε₂.", "From 1.43 eV to 2.26 eV, ε₁ is negative for one polarisation and positive for another, and that is the widest of several such stretches. But to count as hyperbolic it has to be larger in size than ε₂ in both, and no such range is 0.05 eV wide. Within that stretch it comes nearest at 1.68 eV, where ε is 4.4 + 24i across c and −6.2 + 24i along c.", "The remaining notes are on the crystal's structure and ground state.", "The magnetic order is undecided, since the lowest states are too close to rank with confidence. DFT often gives a metal weak moments that the real one lacks, so this one's may not be real."]}, "run_times": {"this_property": ["r²SCAN single point with independent-particle optics (6 atoms, 968 k-points, 484-point k-mesh for the optics, 102 bands, k·p interpolation between the k-points, spin-polarised): 2.8 min on 4 vCPUs (AMD EPYC)."]}}